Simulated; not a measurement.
{"formula": "YbPd2Si2", "space_group": "I4/mmm", "property": "relaxed structure and formation energy", "method": {"name": "r²SCAN", "program": "dft", "known_error": "On alloys and other crystals with few anions or none in our tests, it missed measured formation enthalpies by 0.05 eV per atom and volumes by 1.5% on average."}, "notes": ["A learned potential took the relaxation's first steps, and DFT finished it. No distortion of lower symmetry was looked for, except any that an order of spins or orbitals brings, so the crystal may be unstable against one.", "The values with spin–orbit coupling rest on a further run, with no atom moved and the spins started along c. All the others leave it out.", "The hull is built from a list of measured and predicted phases of these elements, in the same method. Most of those were relaxed by a learned potential and then loosely by DFT, which in a few left the potential's cell as it was.", "In our tests the cohesive energies of 22 transition metals missed by 0.4 eV per atom on average, and a compound carries its elements' errors in proportion.", "The states at the Fermi level are averaged over about 0.1 eV.", "Our list of phases has no other structure of this formula, so none was compared.", "r²SCAN binds trivalent Yb too weakly, by about 0.6 eV for each Yb atom beyond its usual error, and divalent YbCl₂ by 0.4, in our tests against measurement. It also puts Yb's filled 4f levels too high, which narrows the gap of a compound of divalent Yb or closes it."], "caution": "Some of these results are doubtful; see the notes after them.", "values": {"formation_energy_eV_per_atom": -0.883, "energy_above_hull_meV_per_atom": 0, "cohesive_energy_eV_per_atom": 4.8, "band_gap_eV": 0.0, "states_at_fermi_level_per_eV_per_atom": 0.97, "unenhanced_sommerfeld_coefficient_mJ_per_K2_per_mol_of_atoms": 2.29, "density_g_per_cm3": 8.65, "volume_Å3_per_atom": 16.97, "magnetic_order": "ferromagnetic", "kind_of_order_is_decided_in_this_method": false, "net_moment_μB_per_formula_unit": 0.28, "formation_energy_with_spin_orbit_eV_per_atom": -0.892, "band_gap_with_spin_orbit_eV": 0.0, "dimensions_of_bonding": 3, "is_polar": false, "nearest_neighbours_Å": {"Si–Si": 2.33, "Pd–Si": 2.45, "Yb–Si": 3.15}, "neighbours": {"Yb": "8 Si at 3.15 Å and 8 Pd at 3.23 Å [2 more Si at 3.78 Å]", "Pd": "4 Si at 2.45 Å, 4 Pd at 2.93 Å and 4 Yb at 3.23 Å", "Si": "1 Si at 2.33 Å, 4 Pd at 2.45 Å and 4 Yb at 3.15 Å [1 more Yb at 3.78 Å]"}, "lowest_mixture_of_other_formulas": [{"formula": "YbPd6Si4", "space_group": "P-6m2", "share_of_atoms": 0.367, "formation_energy_eV_per_atom": -0.772, "structure_is_by_analogy": true}, {"formula": "Yb3Pd4Si4", "space_group": "Immm", "share_of_atoms": 0.367, "formation_energy_eV_per_atom": -0.892, "structure_is_by_analogy": true}, {"formula": "YbPdSi2", "space_group": "Pnma", "share_of_atoms": 0.267, "formation_energy_eV_per_atom": -0.804, "structure_is_by_analogy": true}], "energy_above_that_mixture_meV_per_atom": -59}, "measured": ["Measured at an unlisted temperature: a = 4.090 Å and c = 9.854 Å (Umarji et al., Pramana, Journal of Physics 27, 321, 1986; COD 1539165). The relaxed volume is 2.9% larger. Only the cell is compared, since that entry's coordinates are uncertain.", "Measurements find no magnetic order, by heat capacity and magnetic measurements, on a single crystal (Matsumoto et al., Journal of Physics Conference Series, 2015).", "The measured valence of the f ion is 2.94, falling by 0.06 on cooling to 20 K, by x-ray spectroscopy (quoted by Fernandez-Pañella et al., arXiv:1203.3567, 2012).", "The measured effective moment of the f ion is 4.5 μB, from the magnetic susceptibility (quoted by Yamaoka et al., Physical Review B, 2010).", "The measured Sommerfeld coefficient is 203 mJ/K² per mole of formula units, from the heat capacity (quoted by Yamaoka et al., Physical Review B, 2010).", "Measured: Sommerfeld coefficient 40.6 mJ/(K²·mol of atoms) (ThCr2Si2 type).", "Measured: band gap 0 eV (ThCr2Si2 type, a metal, no gap)."], "structure": {"cell": {"a": 4.141, "c": 9.893}, "sites": [["Yb", "2a", 0, 0, 0], ["Pd", "4d", 0, 0.5, 0.25], ["Si", "4e", 0, 0, 0.3822]], "relaxed_in": "r²SCAN", "before_relaxation": {"source": "a calculated one from the Materials Project", "space_group": "I4/mmm", "cell": {"a": 4.224, "c": 9.819}, "sites": [["Yb", "2a", 0, 0, 0], ["Pd", "4d", 0, 0.5, 0.25], ["Si", "4e", 0, 0, 0.3798]]}}, "notes_on_the_results": {"notes": ["The formation energy is relative to fcc Yb, fcc Pd (ferromagnetic in r²SCAN, unlike the real metal; the moments lower it by about 10 meV per atom) and diamond Si.", "The relaxed crystal is itself among the listed phases, one from the Materials Project, and the Materials Project or the COD lists a sample in its space group.", "The magnetic order is undecided, since the lowest states are too close to rank with confidence. DFT often gives a metal weak moments that the real one lacks, so this one's may not be real.", "Its states at the Fermi level have no value with spin–orbit coupling, since the ground state and the further runs with it and without it don't all have the same net moment, which may or may not be the coupling's doing."]}, "run_times": {"relaxation_and_ground_state": ["r²SCAN single point, 11 runs: from 5 s (5 atoms, 400 k-points, light settings) to 95 s (10 atoms, 216 k-points, spin-polarised, light settings) on 4 vCPUs (AMD EPYC), summing to 6.1 min.", "r²SCAN single point, 2 runs (10 atoms, spin-polarised): 15 s (256 k-points, light settings) and 8.1 min (576 k-points) on 16 vCPUs (AMD EPYC).", "r²SCAN relaxation (5 atoms, 432 k-points, spin-polarised, 7 steps): 1.9 min on 4 vCPUs (AMD EPYC).", "r²SCAN relaxation, 2 runs (5 atoms, spin-polarised, 5 steps): 54 s (1,152 k-points) and 62 s (1,125 k-points) on 16 vCPUs (AMD EPYC).", "r²SCAN relaxation (10 atoms, 576 k-points, spin-polarised, 7 steps): 11 min on 32 vCPUs (AMD EPYC).", "r²SCAN relaxation, with its SCF unconverged (10 atoms, 576 k-points, spin-polarised): 3.0 min on 16 vCPUs (AMD EPYC).", "r²SCAN single point with band energies (5 atoms, 1,152 k-points, bands at 284 k-points, spin-polarised): 26 s on 16 vCPUs (AMD EPYC).", "r²SCAN single point with density of states, 2 runs (5 atoms, 243 k-points, 1,944-point k-mesh for the density of states, spin-polarised): 50 to 60 s each on 4 vCPUs (AMD EPYC).", "r²SCAN+SOC single point with density of states (5 atoms, 243 k-points, 1,944-point k-mesh for the density of states): 72 s on 16 vCPUs (AMD EPYC).", "Together these used 11 vCPU-hours."]}}